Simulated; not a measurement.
{"title": "Si₂H₆(g) → SiH₃* + SiH₃*, at the two atoms of one dimer (bare Si and bare Ge) on otherwise H-covered Si₀.₇₅Ge₀.₂₅(001)-2×1, strained to the lattice of Si (−1.0%)", "sort": "dissociative adsorption", "process": "epitaxy on Si₀.₇₅Ge₀.₂₅ from the vapour, or its doping, pretreatment or contamination", "equation": "Si₂H₆(g) → SiH₃* + SiH₃*", "surface": "H-covered Si₀.₇₅Ge₀.₂₅(001)-2×1, strained to the lattice of Si (−1.0%): rows of dimers, eight to a cell. Each dangling bond bears H, except at the reacting site. The site is the two atoms of one dimer (Si and Ge), which are bare. What it costs to uncover a site isn't counted. In the equation, * marks a group on the surface.", "molecules": ["disilane"], "series": [{"series": "dissociative adsorption, as the crystal changes (reaction: Si₂H₆(g) → SiH₃* + SiH₃*; face: (001)-2×1; cover of the other sites: H; strain: that of growth on Si; at the two atoms of one dimer (bare Si and bare Ge))", "what_changes": "the crystal", "here": "Si₀.₇₅Ge₀.₂₅"}, {"series": "dissociative adsorption, as the site's atoms change (reaction: Si₂H₆(g) → SiH₃* + SiH₃*; crystal: Si₀.₇₅Ge₀.₂₅; face: (001)-2×1; cover of the other sites: H; site: the two atoms of one dimer; strain: that of growth on Si)", "what_changes": "the site's atoms", "here": "at the two atoms of one dimer (bare Si and bare Ge)"}, {"series": "dissociative adsorption, as the reaction changes (crystal: Si₀.₇₅Ge₀.₂₅; face: (001)-2×1; cover of the other sites: H; strain: that of growth on Si; at the two atoms of one dimer (bare Si and bare Ge))", "what_changes": "the reaction", "here": "Si₂H₆(g) → SiH₃* + SiH₃*"}], "method": {"slab": "The slab has 7 atomic layers, and was built, before its strain, at the weighted mean of the r²SCAN+rVV10 lattice constants of Si and Ge. Its atoms are in one fixed random arrangement, apart from the site's, and other arrangements would give other values. Its lowest two layers are held, as is the underside's ending of H. The top's reconstruction and cover were chosen, and weren't tested against others. For this record DFT relaxed all but the 64 held atoms of the slab's 158 (Ge₂₈Si₈₄H₄₆), in a periodic cell of 15.37 by 15.37 Å at 90° (2.36 nm²) that is 27.5 Å high.", "dft": "Plane-wave PAW DFT in our DFT code, with a cutoff of 510 eV (around which the plane waves fade out), the single k-point (0.25, 0.25), Gaussian smearing of 0.02 eV and a dipole correction. Each gas is one molecule in a box, at the same cutoff. Structures were converged on r²SCAN+rVV10's own forces, to 0.03 eV/Å unless a doubt says otherwise, by our optimiser, in which a learned potential only chooses the next point. Each energy is then a single point with a search for lower electronic states, magnetic ones included. The values in HSE06-D3(BJ), rev-vdW-DF2, RPBE and ωB97M-V are such single points on r²SCAN+rVV10's structures, and not those methods' own minima or saddles. RPBE has no dispersion term, so can put a state that dispersion binds, as it does a large adsorbed molecule, far too high. The values on a finer k-mesh are single points on the same structures. VASP 6.6.1 repeated r²SCAN+rVV10's single points, with its own PAW datasets and a cutoff of 600 eV.", "search": "Paths were searched with the potential PET-MAD (PET-MAD-S 1.6, learned from r²SCAN without spin), with D3(BJ) added. From 2 choices of reacting atoms it relaxed 133 poses with the bonds half made, tried to climb from 23 of them to saddles, and drove the bonds from 10 other starts, and found 16 paths, repeats included. The choices were of these sorts: SiH₃ goes to the Si atom and SiH₃ to the Ge atom; SiH₃ goes to the Ge atom and SiH₃ to the Si atom. 3 of the lowest paths were then tried in DFT. The record gives one that runs downhill from the gas if there is one, and otherwise the lowest, preferring those without side reactions. Each saddle has a negative curvature in DFT, and was followed down on both sides. A lower path, or another reaction altogether, may exist. Any barrier between the gas and the path's start wasn't searched for in DFT.", "zero_point_terms": "They are harmonic, from the vibrations of 14 atoms at and around the reacting bonds, with all the others held. Each is for r²SCAN+rVV10's own states, and needn't suit a method whose value is between others.", "warnings": "The optimiser's points go through the program's interface for dynamics, which can warn of a trajectory's energy whenever the search jumps to an unrelated structure. A real change of electronic state at a given structure shows against its single point, and is then listed as a doubt."}, "known_errors": ["This sort of step missed our check against measurements. Against 3 measured activation energies of hydrides' and HCl's sticking on Si(001) and Ge(001), with zero-point terms added and the lowest of our mechanisms for each, r²SCAN+rVV10 was off by 0.33 eV on average (98% of their mean size), and too low in each. On the same structures the error was 0.26 eV (77%) in HSE06-D3(BJ), 0.21 eV (62%) in rev-vdW-DF2, 0.19 eV (57%) in RPBE. An apparent activation energy of sticking is only a rough measure of the saddle's energy from the gas.", "In 94 random steps of this kind, a second search with two to four times the tries found a path more than 0.1 eV lower, or one with no barrier, in 6, where barriers averaged 1.0 eV. Six slower ones hadn't ended, and neither search can find a mechanism that wasn't among its routes.", "On our structures, mostly of non-metals, VASP's single points repeated 133 of r²SCAN+rVV10's barriers to 0.008 eV on average (1% of their mean size), and 159 reaction energies to 0.012 eV (1%). A finer k-mesh moved such values by under 0.01 eV on average (under 1%), and by 0.17 eV at most.", "Energies are electronic ones, extrapolated to no smearing, with no zero-point, thermal or entropy terms and no spin–orbit coupling. They hold for this slab and coverage, and the slab's size wasn't varied for this case."], "reacting_bonds": {"site_and_mechanism": "SiH₃ goes to the Si atom and SiH₃ to the Ge atom", "bonds_to_form": ["Si159–Si11", "Si160–Ge12"], "bonds_to_break": ["Si159–Si160"]}, "outcome": "One saddle was found on the path.", "values": [{"quantity": "barrier", "definition": "The energy of the saddle less that of the path's start.", "eV": {"r²SCAN+rVV10": 0.7, "HSE06-D3(BJ)": 0.72, "rev-vdW-DF2": 0.73, "RPBE": 0.74, "ωB97M-V": 0.87, "r²SCAN+rVV10 on a finer k-mesh": 0.7, "r²SCAN+rVV10 in VASP": 0.71}, "agreement": "The slab's 4 methods with dispersion span 0.17 eV, or 24% of r²SCAN+rVV10's value.", "zero_point_term_to_add_eV": {"r²SCAN+rVV10": -0.06}}, {"quantity": "saddle's energy from the gas", "definition": "The energy of the saddle less that of the reactants apart. It's negative where the saddle lies below the gas's level.", "eV": {"r²SCAN+rVV10": 0.21, "HSE06-D3(BJ)": 0.07, "rev-vdW-DF2": 0.3, "RPBE": 0.89, "ωB97M-V": 0.26, "r²SCAN+rVV10 on a finer k-mesh": 0.21, "r²SCAN+rVV10 in VASP": 0.21}, "agreement": "The slab's 4 methods with dispersion agree on the sign, and span 0.23 eV, or 110% of r²SCAN+rVV10's value. RPBE, without dispersion, has the same sign as r²SCAN+rVV10.", "zero_point_term_to_add_eV": {"r²SCAN+rVV10": -0.03}}, {"quantity": "reverse barrier", "definition": "The energy of the saddle less that of the path's end.", "eV": {"r²SCAN+rVV10": 2.6, "HSE06-D3(BJ)": 2.66, "rev-vdW-DF2": 2.43, "RPBE": 2.4, "ωB97M-V": 2.8, "r²SCAN+rVV10 on a finer k-mesh": 2.6, "r²SCAN+rVV10 in VASP": 2.63}, "agreement": "The slab's 4 methods with dispersion span 0.37 eV, or 14% of r²SCAN+rVV10's value.", "zero_point_term_to_add_eV": {"r²SCAN+rVV10": -0.07}}, {"quantity": "largest rise", "definition": "Each method's own largest rise from one state to a later one, between the reactants and the products, among the states that it calculated. In r²SCAN+rVV10 it's from the path's start to the saddle.", "eV": {"r²SCAN+rVV10": 0.7, "HSE06-D3(BJ)": 0.72, "rev-vdW-DF2": 0.73, "RPBE": 0.89, "ωB97M-V": 0.87, "r²SCAN+rVV10 on a finer k-mesh": 0.7, "r²SCAN+rVV10 in VASP": 0.71}, "agreement": "The slab's 4 methods with dispersion span 0.17 eV, or 24% of r²SCAN+rVV10's value.", "zero_point_term_to_add_eV": {"r²SCAN+rVV10": -0.06}}, {"quantity": "adsorption energy", "definition": "The energy of the path's start less that of the reactants apart. It's negative where the gas binds, before it reacts. Only places near the reacting sites were searched.", "eV": {"r²SCAN+rVV10": -0.49, "HSE06-D3(BJ)": -0.66, "rev-vdW-DF2": -0.43, "RPBE": 0.15, "ωB97M-V": -0.61, "r²SCAN+rVV10 on a finer k-mesh": -0.49, "r²SCAN+rVV10 in VASP": -0.51}, "agreement": "The slab's 4 methods with dispersion agree on the sign, and span 0.23 eV, or 47% of r²SCAN+rVV10's value. RPBE, without dispersion, has the opposite sign to r²SCAN+rVV10.", "zero_point_term_to_add_eV": {"r²SCAN+rVV10": 0.03}}, {"quantity": "reaction energy", "definition": "The energy of the path's end less that of the reactants apart. It's negative where the step releases energy. The product is the minimum in which this path ends, and may not be the lowest.", "eV": {"r²SCAN+rVV10": -2.39, "HSE06-D3(BJ)": -2.59, "rev-vdW-DF2": -2.12, "RPBE": -1.51, "ωB97M-V": -2.54, "r²SCAN+rVV10 on a finer k-mesh": -2.39, "r²SCAN+rVV10 in VASP": -2.42}, "agreement": "The slab's 4 methods with dispersion agree on the sign, and span 0.47 eV, or 20% of r²SCAN+rVV10's value. RPBE, without dispersion, has the same sign as r²SCAN+rVV10.", "zero_point_term_to_add_eV": {"r²SCAN+rVV10": 0.04}}], "rate_constants": {"about": "log₁₀ of rates in s⁻¹ over one saddle at one site, by harmonic transition-state theory. Each takes its method's energies, and r²SCAN+rVV10's quantum vibrations of the atoms that the zero-point terms cover, with those under 50 cm⁻¹ raised to that. The spread is that of the methods with dispersion. It isn't the whole error, since tunnelling, other paths, anharmonic motion and the other atoms' entropy are left out. None is given where a barrier is too low for the theory, or from a molecule that the method binds by under 3kT. They haven't been checked against measurements, and aren't rates of growth or etching.", "tables": [{"of": "From the gas over the saddle. It's for a free site and an ideal gas at 1 Torr, and holds while adsorbed molecules mostly desorb again. None is given where they would mostly fill the site.", "rates": [{"celsius": 400, "log10_per_second": {"r²SCAN+rVV10": 0.1, "HSE06-D3(BJ)": 1.2, "rev-vdW-DF2": -0.6, "RPBE": -5.0, "ωB97M-V": -0.2}, "spread_in_decades": 1.8}, {"celsius": 600, "log10_per_second": {"r²SCAN+rVV10": 0.6, "HSE06-D3(BJ)": 1.5, "rev-vdW-DF2": 0.1, "RPBE": -3.3, "ωB97M-V": 0.3}, "spread_in_decades": 1.4}, {"celsius": 800, "log10_per_second": {"r²SCAN+rVV10": 1.0, "HSE06-D3(BJ)": 1.7, "rev-vdW-DF2": 0.5, "RPBE": -2.2, "ωB97M-V": 0.7}, "spread_in_decades": 1.2}, {"celsius": 1000, "log10_per_second": {"r²SCAN+rVV10": 1.2, "HSE06-D3(BJ)": 1.8, "rev-vdW-DF2": 0.9, "RPBE": -1.5, "ωB97M-V": 1.0}, "spread_in_decades": 0.9}]}, {"of": "From the path's start over the saddle. The molecule can desorb instead, so this doesn't rank gases by how readily they react.", "rates": [{"celsius": 400, "log10_per_second": {"r²SCAN+rVV10": 7.7, "HSE06-D3(BJ)": 7.6, "rev-vdW-DF2": 7.5, "RPBE": null, "ωB97M-V": 6.5}, "spread_in_decades": 1.2}, {"celsius": 600, "log10_per_second": {"r²SCAN+rVV10": 8.8, "HSE06-D3(BJ)": 8.7, "rev-vdW-DF2": 8.7, "RPBE": null, "ωB97M-V": 7.9}, "spread_in_decades": 0.9}, {"celsius": 800, "log10_per_second": {"r²SCAN+rVV10": 9.6, "HSE06-D3(BJ)": 9.5, "rev-vdW-DF2": 9.4, "RPBE": null, "ωB97M-V": 8.8}, "spread_in_decades": 0.8}, {"celsius": 1000, "log10_per_second": {"r²SCAN+rVV10": 10.1, "HSE06-D3(BJ)": 10.0, "rev-vdW-DF2": 9.9, "RPBE": null, "ωB97M-V": 9.4}, "spread_in_decades": 0.7}]}, {"of": "Backwards from the path's end over the saddle.", "rates": [{"celsius": 400, "log10_per_second": {"r²SCAN+rVV10": -6.9, "HSE06-D3(BJ)": -7.3, "rev-vdW-DF2": -5.6, "RPBE": -5.4, "ωB97M-V": -8.4}, "spread_in_decades": 2.8}, {"celsius": 600, "log10_per_second": {"r²SCAN+rVV10": -2.5, "HSE06-D3(BJ)": -2.9, "rev-vdW-DF2": -1.5, "RPBE": -1.4, "ωB97M-V": -3.7}, "spread_in_decades": 2.2}, {"celsius": 800, "log10_per_second": {"r²SCAN+rVV10": 0.2, "HSE06-D3(BJ)": 0.0, "rev-vdW-DF2": 1.0, "RPBE": 1.2, "ωB97M-V": -0.7}, "spread_in_decades": 1.7}, {"celsius": 1000, "log10_per_second": {"r²SCAN+rVV10": 2.1, "HSE06-D3(BJ)": 1.9, "rev-vdW-DF2": 2.8, "RPBE": 2.9, "ωB97M-V": 1.3}, "spread_in_decades": 1.5}]}]}, "states": {"about": "All of these are r²SCAN+rVV10's, unless a key names another method. An atom's number is its place in the cell, and a bonded neighbour is any atom within about 1.3 times the sum of the covalent radii, which at a saddle can be a mere contact. Energies count from the surface before the step, with any arriving gas far away. An imaginary wavenumber is from DFT's curvature along a direction that the optimiser's model gave, so its size is a lower limit. Stiff vibrations are the harmonic ones above 1300 cm⁻¹, of the atoms around the reacting bonds alone. Bader's charges are left out where their basins were doubtful, and on a slab with covalent bonds between like atoms, where their signs can mislead. Löwdin's are on another scale, and are too positive by the electrons that their orbitals miss, as their mean shows. A slab's gap and edges are those of the whole thin slab at its k-points, surface states and underside included, so they aren't the material's own. Those points omit Γ, so they can overstate even the slab's gap, and serve only to compare states. Where a molecule has no bound empty level, its LUMO is a state of its box. The dipole is the whole cell's, and is positive where its positive end is on top.", "in_order": [{"state": "the surface before the step", "is": "a minimum", "bonded_neighbours_Å": {"Si11": "Si27 2.32, Ge23 2.35, Ge12 2.39", "Ge12": "Si11 2.39, Si24 2.46, Si28 2.46"}, "loewdin_charges_e": {"Si11": 0.28, "Ge12": -0.19, "mean of all atoms": 0.04}, "gap_eV": {"r²SCAN+rVV10": 1.24, "HSE06-D3(BJ)": 1.66}, "band_edges_from_the_vacuum_eV": {"r²SCAN+rVV10": {"highest_filled": -5.2, "lowest_empty": -3.96}, "HSE06-D3(BJ)": {"highest_filled": -5.4, "lowest_empty": -3.74}}, "dipole_e_Å": 0.17}, {"state": "the arriving gas", "is": "a molecule of Si₂H₆", "lengths_Å": {"Si159–Si160": 2.34}, "stiff_vibrations_per_cm": [2209, 2214, 2215, 2216, 2224, 2225], "bonded_neighbours_Å": {"Si159": "H164 1.48, H165 1.48, H166 1.48, Si160 2.34", "Si160": "H163 1.48, H162 1.48, H161 1.48, Si159 2.34"}, "loewdin_charges_e": {"Si159": 0.4, "Si160": 0.4, "mean of all atoms": 0.05}, "homo_lumo_gap_eV": {"r²SCAN+rVV10": 7.19, "HSE06-D3(BJ)": 7.45}}, {"state": "the path's start", "is": "a minimum", "energy_eV": -0.49, "lengths_Å": {"Si159–Si11": 2.95, "Si160–Ge12": 3.66, "Si159–Si160": 2.34}, "stiff_vibrations_per_cm": [1761, 2185, 2197, 2240, 2254, 2257], "bonded_neighbours_Å": {"Si11": "H166 1.78, Si27 2.33, Ge23 2.38, Ge12 2.45", "Ge12": "Si28 2.45, Si11 2.45, Si24 2.45", "Si159": "H165 1.48, H164 1.49, H166 1.57, Si160 2.34", "Si160": "H162 1.48, H163 1.48, H161 1.49, Si159 2.34"}, "loewdin_charges_e": {"Si11": 0.27, "Ge12": -0.27, "Si159": 0.49, "Si160": 0.41, "mean of all atoms": 0.04}, "gap_eV": {"r²SCAN+rVV10": 1.7, "HSE06-D3(BJ)": 2.14}, "dipole_e_Å": 0.55, "other_bonds_since_the_reactants": "Si11–H166 formed"}, {"state": "the saddle", "is": "a saddle", "energy_eV": 0.21, "lengths_Å": {"Si159–Si11": 2.8, "Si160–Ge12": 2.58, "Si159–Si160": 2.48}, "angles_deg": {"Si160–Si159–Si11": 97, "Si159–Si160–Ge12": 80}, "imaginary_wavenumber_per_cm": 221, "stiff_vibrations_per_cm": [1622, 1956, 2042, 2087, 2156, 2205], "bonded_neighbours_Å": {"Si11": "H166 1.62, Si27 2.33, Si159 2.80, Ge23 2.37, Ge12 2.45", "Ge12": "Si28 2.42, Si24 2.42, Si11 2.45, Si160 2.58", "Si159": "H165 1.50, H164 1.51, H166 1.70, Si160 2.48, Si11 2.80", "Si160": "H162 1.49, H163 1.51, H161 1.52, Si159 2.48, Ge12 2.58"}, "loewdin_charges_e": {"Si11": 0.24, "Ge12": -0.14, "Si159": 0.35, "Si160": 0.41, "mean of all atoms": 0.04}, "gap_eV": {"r²SCAN+rVV10": 1.55, "HSE06-D3(BJ)": 1.99}, "dipole_e_Å": 0.11, "other_bonds_since_the_reactants": "Si11–H166 formed"}, {"state": "the path's end", "is": "a minimum", "energy_eV": -2.39, "lengths_Å": {"Si159–Si11": 2.33, "Si160–Ge12": 2.37, "Si159–Si160": 4.15}, "stiff_vibrations_per_cm": [2197, 2203, 2206, 2210, 2216, 2219], "bonded_neighbours_Å": {"Si11": "Si159 2.33, Si27 2.34, Ge23 2.39, Ge12 2.45", "Ge12": "Si160 2.37, Si24 2.39, Si28 2.40, Si11 2.45", "Si159": "H164 1.49, H166 1.49, H165 1.49, Si11 2.33", "Si160": "H163 1.48, H161 1.48, H162 1.49, Ge12 2.37"}, "loewdin_charges_e": {"Si11": 0.06, "Ge12": -0.1, "Si159": 0.4, "Si160": 0.43, "mean of all atoms": 0.04}, "gap_eV": {"r²SCAN+rVV10": 1.97, "HSE06-D3(BJ)": 2.42}, "dipole_e_Å": 0.23}]}, "structures": {"about": "Positions in Å of the reacting groups and the atoms that hold them, with the vacuum along +z. The slab is periodic in its plane, so two bonded atoms may be printed a cell apart. The minima and saddles are r²SCAN+rVV10's.", "the path's start": "Si11 8.71 7.73 14.90; Ge12 11.08 7.70 15.53; Ge23 7.79 5.76 13.95; Si24 11.42 5.83 13.98; Si27 7.83 9.65 13.90; Si28 11.43 9.55 13.95; Si159 8.36 8.17 17.80; Si160 9.75 6.53 18.73; H161 9.04 5.99 19.92; H162 9.97 5.44 17.75; H163 11.03 7.15 19.15; H164 7.06 8.36 18.51; H165 8.97 9.48 17.53; H166 7.80 7.64 16.43", "the saddle": "Si11 8.50 7.73 15.01; Ge12 10.93 7.70 15.33; Ge23 7.79 5.74 13.95; Si24 11.43 5.77 13.94; Si27 7.82 9.67 13.91; Si28 11.44 9.61 13.93; Si159 8.84 8.00 17.78; Si160 11.24 7.39 17.87; H161 11.06 8.01 19.25; H162 11.17 5.91 18.02; H163 12.70 7.74 17.70; H164 7.71 7.79 18.76; H165 8.82 9.48 17.54; H166 7.81 7.65 16.47", "the path's end": "Si11 8.41 7.74 15.19; Ge12 10.86 7.70 15.20; Ge23 7.80 5.80 13.96; Si24 11.42 5.74 13.92; Si27 7.84 9.62 13.92; Si28 11.43 9.63 13.91; Si159 7.54 7.80 17.35; Si160 11.69 7.69 17.42; H161 11.44 9.01 18.05; H162 10.97 6.65 18.20; H163 13.14 7.40 17.44; H164 7.88 6.55 18.09; H165 8.08 8.96 18.11; H166 6.06 7.92 17.28"}, "run_times": ["relaxations with the learned potential PET-MAD and D3(BJ) (158 atoms): 57 s on 8 vCPUs (AMD EPYC).", "r²SCAN+rVV10 relaxation in our DFT code, with the learned potential PET-MAD choosing the steps, 6 runs (158 to 166 atoms): 72 to 188 s each on 16 vCPUs (AMD EPYC).", "r²SCAN+rVV10 single point in our DFT code, with a search for lower electronic states, 9 runs (158 to 166 atoms): 143 to 236 s each on 16 vCPUs (AMD EPYC, Intel Xeon).", "search for the step's paths with the learned potential PET-MAD and D3(BJ) (166 atoms): 2,775 s on 16 vCPUs (Intel Xeon).", "r²SCAN+rVV10 relaxation of a molecule in our DFT code, with the learned potential PET-MAD choosing the steps (8 atoms): 16 s on 8 vCPUs (AMD EPYC).", "r²SCAN+rVV10 single point of a molecule in our DFT code, with a search for lower electronic states, 2 runs (8 atoms): 19 to 25 s each on 8 vCPUs (AMD EPYC).", "r²SCAN+rVV10 search for saddles and their ends in our DFT code, with the learned potential PET-MAD choosing the steps (166 atoms): 1,347 s on 16 vCPUs (AMD EPYC).", "rev-vdW-DF2 single point of a molecule in our DFT code, with a search for lower electronic states (8 atoms): 11 s on 8 vCPUs (AMD EPYC).", "RPBE single point of a molecule in our DFT code, with a search for lower electronic states (8 atoms): 6 s on 8 vCPUs (AMD EPYC).", "HSE06-D3(BJ) single point of a molecule in our DFT code, with a search for lower electronic states (8 atoms): 13 s on 8 vCPUs (AMD EPYC).", "ωB97M-V single point of a molecule in our DFT code, with a search for lower electronic states (8 atoms): 54 s on 8 vCPUs (AMD EPYC).", "rev-vdW-DF2 single point in our DFT code, with a search for lower electronic states (158 atoms): 109 s on 16 vCPUs (AMD EPYC).", "RPBE single point in our DFT code, with a search for lower electronic states (158 atoms): 95 s on 16 vCPUs (AMD EPYC).", "HSE06-D3(BJ) single point in our DFT code, with a search for lower electronic states (158 atoms): 23 s on one H200.", "ωB97M-V single point in our DFT code, with a search for lower electronic states (158 atoms): 88 s on one H200.", "r²SCAN+rVV10 single point in our DFT code, with a search for lower electronic states (158 atoms): 435 s on 32 vCPUs (AMD EPYC).", "rev-vdW-DF2 single points on 3 structures in our DFT code, with a search for lower electronic states (166 atoms): 422 s on 16 vCPUs (AMD EPYC).", "RPBE single points on 3 structures in our DFT code, with a search for lower electronic states (166 atoms): 387 s on 16 vCPUs (AMD EPYC).", "HSE06-D3(BJ) single points on 3 structures in our DFT code, with a search for lower electronic states (166 atoms): 80 s on one H200.", "ωB97M-V single points on 3 structures in our DFT code, with a search for lower electronic states (166 atoms): 264 s on one H200.", "r²SCAN+rVV10 single points on 3 structures in our DFT code, with a search for lower electronic states (166 atoms): 1,178 s on 32 vCPUs (AMD EPYC).", "r²SCAN+rVV10 force constants by finite differences in our DFT code, 4 runs (158 to 166 atoms): 536 to 1,473 s each on 16 vCPUs (AMD EPYC).", "r²SCAN+rVV10 force constants by finite differences in our DFT code (8 atoms): 80 s on 8 vCPUs (AMD EPYC)."]}